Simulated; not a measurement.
{"formula": "FeRh9Ir2", "space_group": "P4/mmm", "property": "relaxed structure and formation energy", "method": {"name": "r²SCAN", "program": "dft", "known_error": "On magnetic metals in our tests, it missed measured formation enthalpies by 0.08 eV per atom and volumes by 2% on average. Its competing phases and elements may have used any of our builds. Put on one zero, their energies agreed within 0.13 meV per atom in nine of ten, but about one magnetic run in fifty ended in another state."}, "notes": ["A learned potential took the relaxation's first steps, and DFT finished it. No distortion of lower symmetry was looked for, except any that an order of spins or orbitals brings, so the crystal may be unstable against one.", "The values with spin–orbit coupling rest on a further run, with no atom moved and the spins started along c. All the others leave it out.", "The hull is built from a list of measured and predicted phases of these elements, in the same method. Most of those were relaxed by a learned potential and then loosely by DFT, which in a few left the potential's cell as it was.", "In our tests the cohesive energies of 22 transition metals missed by 0.4 eV per atom on average, and a compound carries its elements' errors in proportion.", "The states at the Fermi level are averaged over about 0.1 eV.", "A label such as Rh1 counts that element's sites, in the structure's order.", "The formation energy is relative to ferromagnetic bcc Fe, fcc Rh and fcc Ir.", "Our list of phases has no other structure of this formula, so none was compared.", "r²SCAN puts the magnetic metals Cr, Fe and Co too low in energy beside many of their compounds, so one that has been made can seem unstable, most of all where that element is among its competing phases. In our tests, the formation energies of CoSb, Co₂P, Zr₂Co, HfCo₂, FeGe, FeSi and Cr₃Si lay about 0.1 to 0.2 eV per atom above measured ones, but those of Pt's alloys with Cr or Fe (CrPt₃, FePt, FePt₃ and Fe₃Pt) lay about as far below.", "r²SCAN can give a metal moments that are too large, or that the real one lacks, and can choose the wrong order."], "values": {"formation_energy_eV_per_atom": -0.038, "energy_above_hull_meV_per_atom": 24, "cohesive_energy_eV_per_atom": 5.69, "band_gap_eV": 0.0, "states_at_fermi_level_per_eV_per_atom": 1.0, "unenhanced_sommerfeld_coefficient_mJ_per_K2_per_mol_of_atoms": 2.36, "density_g_per_cm3": 13.79, "volume_Å3_per_atom": 13.71, "magnetic_order": "antiferromagnetic", "kind_of_order_is_decided_in_this_method": true, "net_moment_μB_per_formula_unit": 0.0, "formation_energy_with_spin_orbit_eV_per_atom": -0.044, "band_gap_with_spin_orbit_eV": 0.0, "states_at_fermi_level_with_spin_orbit_per_eV_per_atom": 1.02, "dimensions_of_bonding": 3, "is_polar": false, "nearest_neighbours_Å": {"Fe–Rh": 2.68, "Rh–Rh": 2.68, "Rh–Ir": 2.69}, "neighbours": {"Fe": "12 Rh (8 at 2.68 and 4 at 2.69 Å) [cuboctahedron]", "Rh1": "8 Rh at 2.68 Å and 4 Fe at 2.69 Å [cuboctahedron]", "Rh2": "8 Rh at 2.69 Å and 4 Ir at 2.70 Å [cuboctahedron]", "Rh3": "4 Ir at 2.69 Å and 8 Rh (4 at 2.69 and 4 at 2.70 Å) [cuboctahedron]", "Rh4": "2 Fe at 2.68 Å, 8 Rh (2 at 2.68, 4 at 2.69 and 2 at 2.70 Å) and 2 Ir at 2.69 Å [cuboctahedron]", "Ir": "12 Rh (8 at 2.69 and 4 at 2.70 Å) [cuboctahedron]"}, "shortest_distances_of_other_pairs_Å": {"Fe–Ir": 3.79, "Fe–Fe": 3.8, "Ir–Ir": 3.8}, "lowest_mixture_of_other_formulas": [{"formula": "FeRh6Ir", "space_group": "Fm-3m", "share_of_atoms": 0.667, "formation_energy_eV_per_atom": -0.083, "structure_is_by_analogy": true}, {"formula": "Rh4Ir", "space_group": "I4/m", "share_of_atoms": 0.208, "formation_energy_eV_per_atom": -0.018, "structure_is_from": "Alexandria"}, {"formula": "Rh2Ir", "space_group": "Immm", "share_of_atoms": 0.125, "formation_energy_eV_per_atom": -0.025, "structure_is_from": "Alexandria"}], "energy_above_that_mixture_meV_per_atom": 24}, "structure": {"cell": {"a": 3.798, "c": 11.402}, "sites": [["Fe", "1a", 0, 0, 0], ["Rh", "1c", 0.5, 0.5, 0], ["Rh", "2e", 0, 0.5, 0.5], ["Rh", "2h", 0.5, 0.5, 0.3334], ["Rh", "4i", 0, 0.5, 0.1655], ["Ir", "2g", 0, 0, 0.332]], "relaxed_in": "r²SCAN", "before_relaxation": {"source": "a calculated one from the Alexandria database", "space_group": "P4/mmm", "cell": {"a": 3.837, "c": 11.488}, "sites": [["Fe", "1a", 0, 0, 0], ["Rh", "1c", 0.5, 0.5, 0], ["Rh", "2e", 0, 0.5, 0.5], ["Rh", "2h", 0.5, 0.5, 0.3332], ["Rh", "4i", 0, 0.5, 0.1646], ["Ir", "2g", 0, 0, 0.3319]]}}, "run_times": {"relaxation_and_ground_state": ["The learned potential PET-OMat, first guess at the structure, which DFT may not use (12 atoms): 9 s on 4 vCPUs (Intel Xeon).", "r²SCAN single point, 4 runs (12 atoms): from 11 s (288 k-points, light settings) to 20 s (288 k-points, spin-polarised, light settings) on 4 vCPUs, summing to 62 s.", "r²SCAN single point, 9 runs (spin-polarised): from 11 s (24 atoms, 144 k-points, light settings) to 54 s (24 atoms, 300 k-points) on 16 vCPUs, summing to 3.3 min.", "r²SCAN relaxation, 4 runs (spin-polarised): from 15 s (12 atoms, 256 k-points, 5 steps) to 53 s (24 atoms, 120 k-points, 4 steps) on 16 vCPUs, summing to 1.7 min.", "r²SCAN single point with band energies (24 atoms, 300 k-points, bands at 120 k-points, spin-polarised): 2.4 min on 16 vCPUs (Intel Xeon).", "r²SCAN single point with density of states (24 atoms, 72 k-points, 576-point k-mesh for the density of states, spin-polarised): 96 s on 16 vCPUs (Intel Xeon).", "r²SCAN+SOC single point with density of states (24 atoms, 72 k-points, 576-point k-mesh for the density of states): 2.8 min on 16 vCPUs (AMD EPYC).", "Together these used 3.2 vCPU-hours."]}}